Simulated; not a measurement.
{"kind": "the pinning of a ferroelectric domain wall by a point defect", "material": "LiNbO₃", "phase": "the lithium niobate structure (R3c, on hexagonal axes), whose non-polar parent is R-3c", "condition": "on its own relaxed lattice", "wall": "180° wall on (11-20), the Y wall", "defect": "Ta in place of Li, with a charge of +4", "site": "at (0.25, 0.25, 0.25) of the non-polar parent's rhombohedral cell", "method": "Plane-wave PAW DFT at 0 K, with no applied field and no zero-point energy, in our DFT code, whose builds are named with the runs below. The main method is r²SCAN+rVV10, on whose forces the structures were relaxed. The periodic cell has 220 sites and two walls, and is 28 Å long. Its vectors are held at the clean cell's, midway through a step. The defect repeats every 8.9 Å along the wall, one to 82 Å², and every energy is for that area. A uniform background balances its charge, with no correction. Its images make a charged sheet, whose field can attract a wall that is more polarisable than a domain. One wall was put at 4 places, 2.6 Å apart. At each, the defect began on its own site, wherever the switching had carried that, and its diffusion wasn't searched. Deep in a domain the defect lies 9.0 Å or more from either wall. Each time DFT relaxed it, the learned potential PET-MAD then relaxed 11 shaken copies, and DFT tried the lowest other forms that it found, and those from the wall's other places, if any. Switching carries the defect along, and a wall that leaves it behind wasn't calculated. A wall's stated distance leaves out any slide or lean of under a fifth of a step. At its lowest place, the host's moves and any empty site count from a clean cell whose wall lies only about there, which can shift them by 0.1 Å or more. A climbing elastic band joins each place to the next. It began on the clean wall's path, and on another too where PET-MAD found a lower one from other orders of the moving rows. The values in r²SCAN, PBEsol, LDA and HSE06 are single points on the main method's structures, stretched to each one's own lattice, which tend to agree better than separate relaxations would. A step has separate humps for Li's and Nb's crossings, and the LDA's higher one can differ from the main method's, so no barrier is given in the LDA, and its energies at the bands' tops may lie under its own tops. Our DFT code's energies are on a shifted 2×2×1 k-mesh, at a cutoff of 540 eV (510 in HSE06). Its search for lower electronic states was on for each of those points, which were closed shells, without spin.", "numerical_checks": "For 55 cases in AlN, GaN and ZnO, a cell of 1.5 or 2 times the area, with longer columns, changed 54 bindings by 0.012 eV on average (7% of their mean size, and 0.15 eV at most, though some under 0.04 eV rose by half or more), and one by 0.22 eV, or 46% (GaN's N vacancy with a charge of +3, which took another form in the wider cell). But the barrier through the defect, less the clean wall's, fell in 46 of the 47 that have one, on average by about 100% of its mean size, and in nine enough to change its sign. For three defects in PbTiO₃, at 2.25 times the area, those two changes were 27% and 87%. For six at HfO₂'s Pbca wall, at twice the area, they were 7% and 104%, and for a charged vacancy the second changed sign. At another of HfO₂'s (010) walls three bindings fell by 8 to 38%, most for a charged vacancy that had held the wall partway through a step. So barriers, and such bindings, hold only for the cell that is named. Other walls of fluorites, and the niobates, hadn't been compared so. In 16 cases VASP's bindings on the same structures differed by 4% on average. Three times as many shaken copies changed none of 15 defects in AlN, HfO₂ and PbTiO₃ by over 1 meV, but shakes can miss a lower form altogether. Only fluorites can have had such starts, and the method says if they did. ", "series": ["The 180° wall on (11-20), the Y wall, in LiNbO₃, on its own relaxed lattice, with a defect at (0.25, 0.25, 0.25) of the non-polar parent's rhombohedral cell, in a supercell of 220 sites, changing the defect"], "lab_check": "No measured barrier or binding energy was found, nor any directly measured wall energy, so those are unchecked. The main method met all three marks on walls' structure, which were set beforehand. Across LiNbO₃'s Y wall Nb's shift changes by 55.5 pm, against an imaged 55 (1% more), and goes from −90% to +90% in 4.8 Å, against 2.6 to 5.2 (arXiv:1807.06525). The Y wall is 11% lower than the X wall, and is the one that real domains favour (as quoted in arXiv:1611.02059).", "doubts": ["Some of these results are doubtful; see the notes after them."], "frame": "The wall lies in the xy plane, with the domain A above it and B below, and a step moves it upwards, so that B grows. From the non-polar parent, A's cations are shifted against its anions towards +x, and B's towards −x, and at a 90° wall both towards +z as well. A row is a line of atoms along x.", "meanings": "The binding energy is how far the lowest of the wall's places lies below the defect deep in the domain that it prefers. It's about zero or negative for a defect that repels the wall. The highest climb is the largest rise from any place to a later one as the wall passes, where steps beyond those calculated are taken to have the clean barrier.", "binding_energy_eV": {"r²SCAN+rVV10": 0.075, "r²SCAN": 0.073, "PBEsol": 0.06, "LDA": 0.06, "HSE06": 0.074}, "energy_deep_in_B_less_that_deep_in_A_eV": {"r²SCAN+rVV10": 0.001, "r²SCAN": 0.0, "PBEsol": 0.001, "LDA": 0.004, "HSE06": -0.001}, "clean_wall's_barrier_eV": {"r²SCAN+rVV10": 0.212, "r²SCAN": 0.214, "PBEsol": 0.172}, "barrier_of_the_step_through_the_defect_upwards_and_downwards_eV": {"r²SCAN+rVV10": [1.379, 1.389], "r²SCAN": [1.384, 1.392], "PBEsol": [1.227, 1.236], "HSE06": [1.398, 1.401]}, "highest_climb_to_pass_the_defect_upwards_and_downwards_eV": {"r²SCAN+rVV10": [1.51, 1.434], "r²SCAN": [1.513, 1.44], "PBEsol": [1.349, 1.288], "HSE06": [1.518, 1.444]}, "as_the_wall_passes": {"states": ["defect deep in A", "wall 3.9 Å below the defect", "top of band 1", "wall 1.3 Å below the defect", "top of band 2", "wall 1.3 Å above the defect", "top of band 3", "wall 3.8 Å above the defect", "defect deep in B"], "energies_eV": {"r²SCAN+rVV10": [0.0, -0.075, 0.061, 0.055, 1.434, 0.045, 0.136, 0.01, 0.001], "r²SCAN": [0.0, -0.074, 0.056, 0.055, 1.439, 0.048, 0.13, 0.011, 0.0], "PBEsol": [0.0, -0.06, 0.062, 0.061, 1.289, 0.053, 0.119, 0.015, 0.001], "LDA": [0.0, -0.06, 0.057, 0.05, 1.252, 0.04, 0.118, 0.013, 0.004], "HSE06": [0.0, -0.075, 0.039, 0.044, 1.443, 0.041, 0.115, 0.01, -0.001]}}, "in_r²SCAN+rVV10": {"clean_wall_energy_mJ_per_m2": 174, "single_domain": {"lattice_Å": {"a": 5.117, "c": 13.838}, "change_of_polarisation_as_the_wall_passes_by_Berry_phases_µC_per_cm2": 165.4}, "deep_in_A": {"Ta in place of Li": {"distances_to_the_nearest_counter_ions_Å": [1.91, 1.92, 1.93, 2.05, 2.06, 2.11], "Bader_charge": 3.0}, "furthest_move_of_a_host_atom": "Nb, by 0.31 Å"}, "deep_in_B": {"Ta in place of Li": {"distances_to_the_nearest_counter_ions_Å": [1.91, 1.92, 1.93, 2.05, 2.06, 2.11], "Bader_charge": 3.0}, "furthest_move_of_a_host_atom": "Nb, by 0.30 Å"}, "at_the_lowest_of_the_wall's_places": {"Ta in place of Li": {"distances_to_the_nearest_counter_ions_Å": [1.91, 1.92, 1.93, 2.05, 2.06, 2.11], "Bader_charge": 3.0}, "furthest_move_of_a_host_atom": "Nb, by 0.25 Å"}}, "from_the_last_filled_level_to_the_first_empty_one_on_the_k-mesh_deep_in_A_deep_in_B_and_at_the_lowest_place_eV": {"r²SCAN+rVV10": [3.56, 3.56, 3.48], "HSE06": [4.54, 4.54, 4.45], "with_the_walls_and_no_defect": {"r²SCAN+rVV10": 3.61, "HSE06": 4.6}}, "structure_in_r²SCAN+rVV10": {"about": "The atoms within 3.9 Å of the defect at the lowest of the wall's places, in Å from it.", "atoms": ["Ta 0.000 0.000 0.000", "O -0.793 1.494 0.879", "O -0.777 -1.550 0.830", "O -0.719 0.002 -1.788", "O 1.409 0.142 1.479", "O 1.455 1.158 -0.890", "O 1.444 -1.408 -0.627", "Nb 3.070 -0.031 -0.055", "Nb 0.604 1.594 2.673", "Nb 0.629 1.453 -2.779", "Nb 0.622 -3.141 -0.014", "O -0.697 2.725 -1.632", "O -0.774 0.033 3.181", "O -0.755 -2.819 -1.554", "O -3.089 -0.200 1.590", "O -3.056 1.520 -0.710", "O -3.077 -1.329 -1.047", "Nb -1.786 -1.468 2.712", "Nb -1.810 3.085 -0.164", "Nb -1.803 -1.654 -2.700", "Li 2.089 -1.565 -2.563", "Li 2.222 -1.471 2.536", "Li 2.275 2.894 -0.038", "Li -2.400 -2.881 -0.034", "Li -2.347 1.371 -2.609", "Li -2.435 1.494 2.527", "O 1.516 2.984 1.838", "O 1.529 -3.141 1.615"]}, "notes_on_the_results": {"doubts": ["The lowest place is at an end of the range, so a deeper one may lie beyond it.", "Band 1 has a well on its way. Between its images the highest climbs, upwards and downwards, are 0.13 and 0.04 eV in r²SCAN+rVV10, while the other values count only its top and its ends."]}, "run_times": ["r²SCAN+rVV10 relaxation of the unit cell in our DFT code, with starts or steps proposed by the learned potential PET-MAD, and its Berry phases (10 atoms): 77 s on 8 vCPUs (AMD EPYC).", "r²SCAN+rVV10 relaxations and elastic bands of a clean wall in our DFT code, with starts or steps proposed by the learned potential PET-MAD (110 atoms): 1,343 s on 8 vCPUs (AMD EPYC).", "r²SCAN+rVV10 single points in our DFT code, with a search for lower electronic states, 3 runs (110 to 220 atoms): 279 to 1,779 s each on 16 vCPUs (AMD EPYC).", "r²SCAN+rVV10 relaxations and elastic bands of the clean wall in the defect's cell, in our DFT code, with starts or steps proposed by the learned potential PET-MAD (220 atoms): 1,283 s on 32 vCPUs (AMD EPYC).", "r²SCAN+rVV10 relaxations of the defect with the wall at one place, in our DFT code, with starts or steps proposed by the learned potential PET-MAD, 6 runs (220 atoms): 310 to 416 s each on 16 vCPUs (AMD EPYC).", "r²SCAN+rVV10 relaxations in our DFT code, where the defect's forms at the wall's places differed, from each other's: 8 s on 16 vCPUs (AMD EPYC).", "r²SCAN+rVV10 elastic bands of one step of the wall, in our DFT code, with starts or steps proposed by the learned potential PET-MAD, 3 runs (220 atoms): 1,962 to 3,048 s each on 16 vCPUs (AMD EPYC).", "r²SCAN relaxation of the unit cell in our DFT code, with starts or steps proposed by the learned potential PET-MAD, and its Berry phases (10 atoms): 94 s on 8 vCPUs (AMD EPYC).", "r²SCAN single points in our DFT code, with a search for lower electronic states, 2 runs (220 atoms): 487 to 1,453 s each on 16 vCPUs (AMD EPYC).", "PBEsol relaxation of the unit cell in our DFT code, with starts or steps proposed by the learned potential PET-MAD, and its Berry phases (10 atoms): 50 s on 8 vCPUs (AMD EPYC).", "PBEsol single points in our DFT code, with a search for lower electronic states, 2 runs (220 atoms): 149 to 372 s each on 16 vCPUs (AMD EPYC).", "LDA relaxation of the unit cell in our DFT code, with starts or steps proposed by the learned potential PET-MAD, and its Berry phases (10 atoms): 43 s on 8 vCPUs (AMD EPYC).", "LDA single points in our DFT code, with a search for lower electronic states, 2 runs (220 atoms): 140 to 283 s each on 16 vCPUs (AMD EPYC).", "HSE06 relaxation of the unit cell in our DFT code, with starts or steps proposed by the learned potential PET-MAD (10 atoms): 138 s on 8 vCPUs (AMD EPYC).", "HSE06 single points in our DFT code, with a search for lower electronic states, 2 runs (220 atoms): 99 to 152 s each on one H200."]}